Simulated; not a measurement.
{"formula": "K2Cu2MgCl6", "space_group": "C2/m", "property": "effective masses", "method": {"name": "r²SCAN+rVV10 without spin–orbit coupling or phonons, as the bare bands' conductivity masses, averaged over each edge's carriers at 300 K", "program": "The DFT code and BoltzTraP2 26.3.1", "known_error": "We have no test on bands as narrow as its holes', whose masses depend strongly on the functional, and whose real carriers often hop as small polarons, while in our tests the electrons' masses of 12 semiconductors were 8% off HSE06's."}, "notes": ["A carrier's mass is the harmonic mean over directions.", "The distance to the next band is the least at one k-point, among the states within 0.1 eV of the edge.", "Values are capped at 50 mₑ. A heavier mass is only rough, and the interpolation's noise can make it far too light.", "The remaining notes are on the crystal's structure and ground state.", "r²SCAN binds monovalent Cu in halides too weakly against divalent Cu and the metal, by 0.3 to 0.5 eV for each Cu atom in our tests against measurement. So it makes the real CuCl, CuBr and CuI unstable, and halides with less Cu too stable.", "r²SCAN+rVV10 puts Cu's and Ag's filled d levels too high, so such a compound's gap is typically 1 to 2 eV too narrow, and can close."], "values": {"electron_mass_mₑ": 0.53, "electron_masses_by_direction_mₑ": {"along b": 0.41, "at 18° from the normal to the ab plane": 0.6, "at 18° from a": 0.64}, "electron_density_of_states_mass_mₑ": 0.53, "effective_density_of_conduction_states_at_300_K_per_cm3": 9.6e+18, "conduction_bottom_at": "Γ", "distance_to_the_next_conduction_band_eV": 1.38, "hole_mass_mₑ": 3.2, "hole_masses_by_direction_mₑ": {"along b": 1.4, "at 2° from a": 5.5, "at 2° from the normal to the ab plane": "over 50"}, "hole_density_of_states_mass_mₑ": 5.3, "effective_density_of_valence_states_at_300_K_per_cm3": 3e+20, "valence_top_at": "Γ", "distance_to_the_next_valence_band_eV": 0.04}, "structure": {"cell": {"a": 12.321, "b": 7.049, "c": 7.092, "beta": 121.5}, "sites": [["K", "4i", 0.2341, 0, 0.7044], ["Cu", "4i", 0.4428, 0, 0.2845], ["Mg", "2a", 0, 0, 0], ["Cl", "4i", 0.2343, 0, 0.1413], ["Cl", "8j", 0.0488, 0.2411, 0.2909]], "relaxed_in": "r²SCAN+rVV10", "starting_structure": "a calculated one from the Alexandria database"}, "ground_state": {"method": "r²SCAN+rVV10", "program": "dft", "energy_above_hull_meV_per_atom": 54, "magnetic_order": "none"}, "notes_on_the_results": {"notes": ["Holes, whose edge lies at Γ: 1.36 mₑ along b, 5.54 at 2° from a and 66 at 2° from the normal to the ab plane, with a harmonic mean of 3.22. Their density-of-states mass, with all bands and valleys, is 5.26 mₑ. At the edge's own wavevector, the next band lies 0.13 eV lower. Among the states within 0.1 eV of the edge, that vertical distance falls to about 0.04 eV."]}, "run_times": {"this_property": ["r²SCAN+rVV10 single point with band energies, 6 runs (11 atoms, 48 k-points): from 7 s (bands at 42 k-points) to 22 s (bands at 260 k-points) on 16 vCPUs, summing to 75 s.", "r²SCAN+rVV10 single point with band energies (11 atoms, 48 k-points, bands at 1 k-point): 11 s on 4 vCPUs (Intel Xeon).", "BoltzTraP2, band interpolation and Boltzmann transport (11 atoms, 5 bands, 615 irreducible k-points): 23 s on 4 vCPUs (AMD EPYC).", "Together these used 22 vCPU-minutes."]}}